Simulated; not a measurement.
{"formula": "NbNi8RhAl2", "space_group": "P4/mmm", "property": "plasma frequency and Fermi velocity", "method": {"name": "r²SCAN", "program": "The DFT code and BoltzTraP2 26.3.1", "known_error": "In our tests on 28 metals, its plasma frequencies missed the measured ones by 13% in the median and were mostly too high, most of all in the magnets Fe and FeSn, at 1.7 and 2.6 times the measured."}, "notes": ["BoltzTraP2 interpolated the bands from 164 irreducible k-points. The sums over the Fermi surface are at 300 K, without spin–orbit coupling. The plasma frequency is Drude's, unscreened. All electrons are taken to have one mean free path λ, which isn't calculated. Correlations that make electrons heavier are left out.", "These are the figures of the magnetic order that is given, and can change much with that order."], "caution": "The crystal's structure or ground state is in some doubt; see the notes after the results.", "values": {"plasma_frequency_eV": 2.61, "rms_fermi_velocity_1e5_m_per_s": 2.12, "resistivity_times_mean_free_path_1e-16_ohm_m2": 19.0, "lowest_plasma_frequency_eV": 2.48, "highest_plasma_frequency_eV": 2.67, "resistivity_times_mean_free_path_along_best_axis_1e-16_ohm_m2": 18.6, "resistivity_times_mean_free_path_along_worst_axis_1e-16_ohm_m2": 19.8, "spin_polarisation_of_current_percent": -4}, "structure": {"cell": {"a": 3.623, "c": 10.64}, "sites": [["Nb", "1a", 0, 0, 0], ["Ni", "2e", 0, 0.5, 0.5], ["Ni", "2h", 0.5, 0.5, 0.3404], ["Ni", "4i", 0, 0.5, 0.1792], ["Rh", "1c", 0.5, 0.5, 0], ["Al", "2g", 0, 0, 0.341]], "relaxed_in": "r²SCAN", "starting_structure": "a calculated one, made by putting other elements into a structure from the Materials Project or the Crystallography Open Database and relaxing it with the learned potential PET-OMat"}, "ground_state": {"method": "r²SCAN", "program": "dft", "energy_above_hull_meV_per_atom": 34, "magnetic_order": "ferromagnetic", "kind_of_order_is_decided_in_this_method": false}, "notes_on_the_results": {"notes": ["The plasma frequency is 2.67 eV in the ab plane and 2.48 along c, with a root mean square of 2.61.", "The resistivity times λ is 18.6 × 10⁻¹⁶ Ω m² in the ab plane and 19.8 along c, with a harmonic mean of 19.0.", "The mean plasma frequency is 1.81 eV for the majority spin and 1.88 eV for the minority spin, which add in squares. In these sums the two spins have 0.08 and 0.60 states per eV and atom, with root-mean-square velocities of 4.27 and 1.62 × 10⁵ m/s. With one relaxation time, the current's spin polarisation is 4%, in favour of the minority spin.", "The remaining notes are on the crystal's structure and ground state.", "The magnetic order is undecided, since the lowest states are too close to rank with confidence. DFT often gives a metal weak moments that the real one lacks, so this one's may not be real."]}, "run_times": {"this_property": ["r²SCAN single point with band energies, 3 runs (12 atoms, 784 k-points, spin-polarised): from 19 s (bands at 60 k-points) to 35 s (bands at 320 k-points) on 16 vCPUs (AMD EPYC), summing to 77 s.", "BoltzTraP2, band interpolation and Boltzmann transport, 2 runs (12 atoms, 21 bands): 8 s (60 irreducible k-points) and 8 s (164 irreducible k-points) on 4 vCPUs (AMD EPYC).", "Together these used 22 vCPU-minutes."]}}